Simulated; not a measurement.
{"material": "amorphous Hf₅₂Nb₂₀La₁₄Ti₁₄ oxide", "family": "optical oxide films and glasses", "design": {"base": "Hf", "second": "Nb", "second_percent": 20, "third": "La", "third_percent": 14, "fourth": "Ti", "fourth_percent": 14}, "nominal_atomic_percent": {"Hf": 17.16, "La": 4.62, "Nb": 6.6, "O": 67.0, "Ti": 4.62}, "method": "The learned potential PET-MAD-S 1.6 cooled 6 melts of about 99 atoms (starting temperature 3800 to 4400 K) at 85 to 97 K/ps, with its pressure corrected to DFT's, to 45% of their starting temperature, and then to 300 K in a few ps. r²SCAN+rVV10 then relaxed each glass's atoms and volume at 0 K. Springs kept the hot anions from pairing. So fast a quench leaves more disorder than a real glass has, and the composition may really crystallise or unmix. VASP then calculated the cells in r²SCAN+rVV10 at one k-point, without spin. A cell counts as relaxed if no force is over 0.15 eV/Å. A learned potential proposes how the ions follow a strain or a field, and directions in which it slides are pinned. That can leave one cell's modulus a fifth too high. The moduli are Voigt's averages, an upper bound. Neighbours are counted within 1.32 times the cation's usual distance to its three nearest anions, and their means are over the cations. The mean bond length averages each kind of bond's median. The formation energy is from the elements' crystals and molecules, whose runs had their own cutoff and k-meshes, with no correction. The electrons' responses are plain r²SCAN's. The spectrum is of independent electrons on a finer mesh, with the empty bands raised by HSE06's shift. Tauc's line is fitted where α is 30,000 to 200,000 per cm, and no gap is given where it ends well below the cells' lowest transitions. The index is at 633 nm, from ε∞ in a finite field, with that spectrum's dispersion.", "check_against_measurements": {"summary": "Against measurements on dense films and bulk glasses of oxides and oxynitrides, this method's mean error, and its root-mean-square error in a change, were: density 1% low and 5% (45 cases); Young's modulus 18% low and 21% (29 cases); index 1% high and 3% (34 cases); dielectric constant κ 3% low and 37% (76 cases); Tauc gap 13% low and 23% (31 cases, and 1 with no value). Over amorphous materials of all sorts, they were 1% high and 2% for 50 bond lengths, and 1% high and 13% for 53 coordination numbers. No formation energy or thermal conductivity was compared.", "properties": {"density": {"bar": "met", "least_change_taken_as_resolved": "12%"}, "Young's modulus": {"bar": "missed, with an error in a change of 21% (23% among films), against a bar of 11% and 64% for predicting no change", "least_change_taken_as_resolved": "26%"}, "refractive index": {"bar": "missed, with an error in a change of 4.1% among films, against a bar of 3.5% and 19% for predicting no change", "least_change_taken_as_resolved": "7%"}, "dielectric constant κ": {"bar": "missed, with an error in a change of 37% (45% among films), against a bar of 15% and 90% for predicting no change", "least_change_taken_as_resolved": "57%"}, "Tauc gap": {"bar": "missed, with an error in a change of 23%, against a bar of 9% and 39% for predicting no change", "least_change_taken_as_resolved": "26%"}, "mean bond length": {"bar": "missed, with an error in a change of 2.7% among films, against a bar of 2% and 22% for predicting no change", "least_change_taken_as_resolved": "4%"}, "mean coordination number": {"bar": "missed, with an error in a change of 13% (15% among films), against a bar of 10% and 69% for predicting no change", "least_change_taken_as_resolved": "17%"}}}, "density_g_per_cm3": {"mean": 7.274, "standard_error": 0.083, "cells": 6}, "youngs_modulus_gpa": {"mean": 123.616, "standard_error": 8.307, "cells": 6}, "refractive_index": {"mean": 2.156, "standard_error": 0.021, "cells": 4}, "static_dielectric_constant": {"mean": 20.859, "standard_error": 0.911, "cells": 4}, "tauc_gap_ev": {"mean": 4.367, "standard_error": 0.064, "cells": 4}, "mean_coordination": {"mean": 6.357, "standard_error": 0.096, "cells": 6}, "mean_bond_length_angstrom": {"mean": 2.129, "standard_error": 0.009, "cells": 6}, "formation_energy_ev_per_atom": {"mean": -3.507, "standard_error": 0.009, "cells": 6}, "reuss_lower_bound_on_youngs_modulus_gpa": 100.87, "neighbours": {"Hf": {"O": {"number": 6.529, "median_distance_angstrom": 2.108}}, "La": {"O": {"number": 7.593, "median_distance_angstrom": 2.506}}, "Nb": {"O": {"number": 5.769, "median_distance_angstrom": 1.983}}, "O": {"Hf": {"number": 1.673, "median_distance_angstrom": 2.108}, "La": {"number": 0.515, "median_distance_angstrom": 2.506}, "Nb": {"number": 0.565, "median_distance_angstrom": 1.983}, "Ti": {"number": 0.377, "median_distance_angstrom": 1.925}}, "Ti": {"O": {"number": 5.357, "median_distance_angstrom": 1.925}}}, "spectrum": {"note": "Near and below the gap it includes the defect states that so fast a quench leaves.", "photon_energy_ev": [3.4, 3.9, 4.4, 4.9, 5.4, 5.9, 6.4, 6.9, 7.4], "epsilon_2": [0.0, 0.0, 0.071, 0.5, 1.643, 2.85, 3.565, 4.053, 4.705]}, "notes_on_the_results": {"remarks": ["HSE06's highest filled and lowest empty levels at Γ, which may be a defect's, lie 4.23, 4.31, 4.10, 4.36 eV apart in the cells. It puts the six levels on each side of the gap 1.14 eV further apart, on average, than r²SCAN does.", "Tauc's line is fitted to the cells' mean r²SCAN spectrum of independent electrons, raised by that much, where α is 30,000 to 200,000 cm⁻¹. α first reaches 10,000 cm⁻¹ at 4.50 eV and 100,000 cm⁻¹ at 5.15 eV.", "The cells' own indices are 2.153, 2.166, 2.203, 2.102, and those cells' mean density is 7.248 g/cm³."]}, "run_times": ["melt and quench on the learned potential PET-MAD-S 1.6 (with VASP's single points, to correct its pressure), 6 runs (97 to 103 atoms): 6,191 to 12,297 s each on 4 vCPUs (AMD EPYC).", "r²SCAN+rVV10 relaxation in VASP, 6 runs (97 to 103 atoms): 416 to 2,575 s each on 16 vCPUs (AMD EPYC, Intel Xeon).", "r²SCAN response to a field in VASP, 4 runs (97 to 103 atoms): 1,528 to 6,321 s each on 16 vCPUs (AMD EPYC, Intel Xeon).", "r²SCAN+rVV10 force constants in VASP, 4 runs (97 to 103 atoms): 929 to 1,795 s each on 16 vCPUs (AMD EPYC, Intel Xeon).", "r²SCAN+rVV10 elastic constants in VASP, 6 runs (97 to 103 atoms): 1,405 to 3,349 s each on 16 vCPUs (AMD EPYC, Intel Xeon).", "HSE06 levels in VASP, 4 runs (97 to 103 atoms): 373 to 429 s each on 16 vCPUs (AMD EPYC, Intel Xeon).", "r²SCAN optical spectrum in VASP, 4 runs (97 to 103 atoms): 687 to 1,454 s each on 16 vCPUs (AMD EPYC, Intel Xeon).", "r²SCAN response to a field in VASP (again, by damped steps, as the Born charges had missed their sum rule) (97 atoms): 2,744 s on 16 vCPUs (Intel Xeon)."]}